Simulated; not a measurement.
{"formula": "AgBiSe2", "space_group": "Fdd2", "property": "band gap under pressure", "method": {"name": "r²SCAN+rVV10, from cells of slightly less and more volume with the shape and atoms relaxed, at 0 K", "program": "dft", "known_error": "In our tests of r²SCAN on nine mostly stiff crystals without moments, the gap's dE/d ln V was on average 1.0 eV from the measured one and its dE/dP 7 meV per GPa, though a soft crystal's error per GPa can be many times that."}, "notes": ["The remaining notes are on the crystal's structure and ground state.", "r²SCAN+rVV10 puts Cu's and Ag's filled d levels too high, so such a compound's gap is typically 0.6 to 1.1 eV too narrow, and can close.", "With spin–orbit coupling a gap in r²SCAN+rVV10 is usually too narrow, so it needn't be nearer the real one than the gap without."], "caution": "Some of these results are doubtful; see the notes after them.", "values": {"gap_slope_with_pressure_meV_per_GPa": null, "gap_slope_with_log_volume_eV": null, "least_direct_gap_slope_with_log_volume_eV": 5.33, "hydrostatic_bulk_modulus_GPa": 45.4}, "structure": {"cell": {"a": 8.248, "b": 11.62, "c": 8.3}, "sites": [["Ag", "8a", 0, 0, 0], ["Bi", "8a", 0, 0, 0.4792], ["Se", "16b", 0.0106, 0.2467, 0.961]], "relaxed_in": "r²SCAN+rVV10", "starting_structure": "a calculated one from the Alexandria database"}, "ground_state": {"method": "r²SCAN+rVV10", "program": "dft", "energy_above_hull_meV_per_atom": 42, "band_gap_eV": 0.51, "band_gap_with_spin_orbit_eV": 0.0, "magnetic_order": "none"}, "notes_on_the_results": {"notes": ["With 2% less and more volume (steps of 0.02 in ln V), and the shape and atoms relaxed, the pressure changes by +1.00 and −0.82 GPa, which is a bulk modulus of 45.4 GPa. Each 1% of volume changes a by 0.29%, b by 0.19% and c by 0.52%.", "The r²SCAN+rVV10 gap changes by −66 meV when squeezed and by +74 meV when stretched. Those make no single slope. The squeezed side alone gives a dE/d ln V of 3.28 eV and the stretched side 3.69, and neither counts as a result.", "The least direct gap changes by −106 meV when squeezed and by +107 meV when stretched, so its dE/d ln V is 5.33 eV and its dE/dP is −117.3 meV per GPa.", "Spin–orbit coupling closes the gap in r²SCAN+rVV10, so these values, which leave it out, may be far off.", "The remaining notes are on the crystal's structure and ground state.", "The crystal's relaxation began in space group Cc with 8 atoms in the primitive cell, and ended within 0.03 Å of the higher symmetry of space group Fdd2.", "The crystal lies 42 meV per atom above another structure of this formula, one from the Materials Project in space group R-3m."]}, "run_times": {"this_property": ["r²SCAN+rVV10 relaxation in a fixed cell, 9 runs (8 atoms, 200 k-points): from 11 s (4 steps) to 65 s (6 steps) on 16 vCPUs, summing to 4.9 min.", "r²SCAN+rVV10 single point with band energies, 3 runs (8 atoms, 128 k-points, bands at 56 k-points): 15 to 18 s each on 16 vCPUs (Intel Xeon), summing to 49 s.", "Together these used 92 vCPU-minutes."]}}